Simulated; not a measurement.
{"material": "ScCo on AlP(001)", "family": "metallic compounds on III–V and II–VI semiconductors", "design": {"semiconductor": "AlP", "face": "(001)", "contact": "ScCo"}, "name": "ScCo on AlP(001)", "semiconductor": "AlP", "semiconductor_face": "(001)", "contact": "ScCo", "contact_structure": "relaxed from COD 1523971", "contact_space_group": "Pm-3m", "spin": "none, so any magnetic order is left out", "terminating_element": null, "segregated_element": null, "method": "Periodic cells of alternating semiconductor and contact, each with two interfaces and its own orientation of the contact, which takes the strain. The learned potential PET-MAD chose each cell's endings and arrangement. Our DFT code then relaxed all but the semiconductor's middle in r²SCAN (PAW, 480 eV). A barrier joins r²SCAN's Fermi level to the bulk's HSE06 band edges through the electrostatic potential in that middle, with spin–orbit coupling in the valence edge. It and the interface energy are means of the cell's two interfaces. The interface energy is against the bulk semiconductor and the strained contact, whose strain energy is the learned potential's, at the chemical potentials given, which are in the middle of any range that is left free, and against the pure element for any added atoms. That with no reservoir has each cell at the potentials that favour it least, of those that the two crystals allow. A relaxation has settled once its forces are under 0.12 eV/Å and the next step promises under 0.03 eV, or once they are under 0.35 eV/Å and two steps have gained under 0.03 eV.", "check_against_measurements": {"summary": "This method failed its comparison with measurements on such contacts. Against 47 published barriers of cleanly laid contacts on III–V crystals, nearly all pure metals and two on an antimony-covered face, it was 0.30 eV off (root mean square), and 0.19 eV too low on average. The difference between two contacts on one crystal was 0.22 eV off, which is worse than the 0.17 eV of predicting none, though the difference between two semiconductors under one metal did beat that. These compounds, the ordered alloys and interface energies are unchecked. So these values are this method's, and aren't known to be a real contact's.", "properties": {}}, "notes": ["every interface is clean and at 0 K; the search lets the outer 3 to 4 Å of each crystal mix, which for a reactive metal can take up most or all of the contact, as that may be only 11 Å thick", "the search is short and can miss the lowest arrangement, and the barriers have no image lowering or band bending", "the k-mesh is shifted to leave out the zone's centre, so states at a band's very edge aren't sampled; a negative barrier means that the Fermi level lies in the band, and its size is rough", "VASP supplied the band edges' small steps from the k-mesh to the true extrema, and the spin–orbit shift"], "caution": "Some of these results are doubtful; see the notes after them.", "electron_barrier_eV": 0.39, "hole_barrier_eV": 1.87, "hse06_band_gap_eV": 2.26, "interface_energy_J_per_m2": 0.31, "interface_energy_with_no_reservoir_J_per_m2": 0.88, "values_are": "means over the cells", "cells_without_a_result": 0, "barrier_standard_error_eV": 0.13, "barrier_standard_error_is": "from these cells' scatter", "chemical_potentials_against_the_elements_eV": {"Al": -0.75, "P": -0.75, "Sc": -0.32, "Co": -0.32}, "cells": [{"contact_face": "(110)", "contact_strains_percent": [6.8, 0.7], "area_angstrom2": 89.8, "formula": "Al54Co40P60Sc40", "electron_barrier_eV": 0.42, "hole_barrier_eV": 1.83, "interface_energy_J_per_m2": 0.15, "rough_electron_barriers_at_the_semiconductors_upper_and_lower_faces_from_the_field_in_its_middle_eV": [0.53, 0.32], "k_mesh": [4, 2, 1], "largest_force_eV_per_angstrom": 0.073, "relaxation_settled": true, "thickest_mixed_layer_angstrom": 4.1, "contact_atoms": 80, "contact_atoms_over_3.6_angstrom_from_the_semiconductors": 28, "structure_from_the_learned_potential": {"lattice_angstrom": [[7.738, 0.0, 0.0], [0.0, 11.608, 0.0], [-1.048, -0.769, 38.527]], "species": ["Sc", "Co", "Sc", "Co", "Co", "Co", "Sc", "Co", "Co", "Sc", "Sc", "P", "P", "P", "Co", "P", "Co", "Al", "Al", "Sc", "P", "Co", "P", "Co", "Co", "Sc", "Co", "Co", "Al", "Sc", "Al", "Al", "Sc", "Al", "Sc", "Sc", "P", "P", "P", "P", "P", "P", "Al", "Al", "Al", "Al", "Al", "Al", "P", "P", "P", "P", "P", "P", "Al", "Al", "Al", "Al", "Al", "Al", "P", "P", "P", "P", "P", "P", "Al", "Al", "Al", "Al", "Al", "Al", "P", "P", "P", "P", "P", "P", "Al", "Al", "Al", "Al", "Al", "Al", "P", "P", "P", "P", "P", "P", "Al", "Al", "Al", "Al", "Al", "Al", "P", "P", "P", "P", "P", "P", "Al", "Al", "Al", "Al", "Al", "Al", "P", "P", "P", "P", "P", "P", "Al", "Al", "Al", "Al", "Al", "Al", "P", "P", "P", "P", "P", "P", "Al", "Al", "Al", "Sc", "Sc", "Al", "Al", "Sc", "Sc", "P", "P", "Sc", "Al", "Co", "Co", "P", "Co", "P", "Co", "P", "Co", "Sc", "Co", "Sc", "Sc", "P", "Sc", "Co", "Co", "Co", "Sc", "Sc", "Co", "Co", "Co", "Co", "Co", "Co", "Sc", "Sc", "Sc", "Sc", "Sc", "Sc", "Co", "Co", "Co", "Co", "Co", "Co", "Sc", "Sc", "Sc", "Sc", "Sc", "Sc", "Co", "Co", "Co", "Co", "Co", "Co", "Sc", "Sc", "Sc", "Sc", "Sc", "Sc"], "cartesian_positions_angstrom": [[1.804, 3.998, -16.234], [6.853, 0.129, -15.976], [4.212, 8.079, -16.039], [6.987, 2.52, -15.956], [4.169, 5.41, -15.75], [6.76, 8.883, -15.816], [7.091, 6.129, -15.827], [1.56, 1.16, -15.763], [1.76, 7.243, -15.738], [1.479, 10.053, -15.661], [4.339, 1.676, -15.381], [5.169, 10.586, -15.329], [5.724, 3.931, -14.965], [2.053, 2.72, -14.056], [0.093, 3.937, -13.96], [5.918, 7.762, -13.962], [3.823, 3.902, -13.841], [2.041, 5.582, -13.975], [6.969, 9.964, -13.72], [-0.001, 1.206, -13.758], [1.733, 8.119, -13.712], [3.79, 7.203, -13.661], [2.378, 0.071, -13.772], [5.69, 5.61, -13.61], [5.413, 0.146, -13.371], [3.933, 9.616, -13.141], [1.234, 10.096, -12.64], [3.313, 1.648, -12.631], [7.649, 5.778, -12.542], [5.654, 2.976, -12.282], [3.927, 5.427, -12.149], [7.014, 11.437, -11.436], [1.647, 3.635, -11.626], [4.403, 0.053, -11.197], [2.011, 7.544, -11.263], [5.706, 7.549, -11.307], [0.129, 9.405, -10.552], [7.679, 1.926, -10.466], [3.867, 9.493, -10.394], [3.724, 2.142, -10.389], [0.072, 5.759, -10.19], [3.859, 5.93, -9.944], [5.755, 1.965, -9.025], [5.882, 9.736, -9.045], [1.918, 9.66, -8.929], [1.838, 1.909, -8.943], [5.888, 5.771, -8.721], [1.892, 5.806, -8.654], [5.798, 0.025, -7.622], [1.919, 11.594, -7.585], [5.874, 7.817, -7.547], [1.891, 3.792, -7.481], [1.948, 7.8, -7.449], [5.793, 3.802, -7.498], [3.874, -0.005, -6.179], [3.853, 3.858, -6.134], [3.925, 7.754, -6.143], [-0.022, -0.001, -6.173], [-0.027, 3.854, -6.113], [0.008, 7.756, -6.11], [3.869, 1.935, -4.788], [3.869, 5.804, -4.788], [3.869, 9.673, -4.788], [0.0, 1.935, -4.788], [0.0, 5.804, -4.788], [0.0, 9.673, -4.788], [5.804, 9.673, -3.42], [5.804, 1.935, -3.42], [5.804, 5.804, -3.42], [1.935, 9.673, -3.42], [1.935, 1.935, -3.42], [1.935, 5.804, -3.42], [5.804, 11.608, -2.052], [5.804, 3.869, -2.052], [5.804, 7.738, -2.052], [1.935, 11.608, -2.052], [1.935, 3.869, -2.052], [1.935, 7.738, -2.052], [0.0, 7.738, -0.684], [0.0, 0.0, -0.684], [0.0, 3.869, -0.684], [3.869, 7.738, -0.684], [3.869, 0.0, -0.684], [3.869, 3.869, -0.684], [0.0, 9.673, 0.684], [0.0, 1.935, 0.684], [0.0, 5.804, 0.684], [3.869, 9.673, 0.684], [3.869, 1.935, 0.684], [3.869, 5.804, 0.684], [1.935, 5.804, 2.052], [1.935, 9.673, 2.052], [1.935, 1.935, 2.052], [5.804, 5.804, 2.052], [5.804, 9.673, 2.052], [5.804, 1.935, 2.052], [1.935, 7.738, 3.42], [1.935, 11.608, 3.42], [1.935, 3.869, 3.42], [5.804, 7.738, 3.42], [5.804, 11.608, 3.42], [5.804, 3.869, 3.42], [3.869, 3.869, 4.788], [3.869, 7.738, 4.788], [3.869, 0.0, 4.788], [7.738, 3.869, 4.788], [7.738, 7.738, 4.788], [7.738, 0.0, 4.788], [3.85, 5.809, 6.218], [3.905, 9.663, 6.151], [3.799, 1.938, 6.137], [7.76, 5.803, 6.156], [7.766, 9.677, 6.176], [7.749, 1.936, 6.186], [5.738, 1.982, 7.427], [5.83, 9.672, 7.511], [1.986, 9.549, 7.498], [5.844, 5.884, 7.512], [1.938, 1.95, 7.608], [1.892, 5.687, 7.609], [5.662, 0.113, 8.835], [5.874, 3.898, 8.803], [2.04, 11.518, 8.911], [1.777, 7.645, 8.927], [5.952, 7.761, 9.03], [2.003, 3.798, 9.088], [7.719, 0.317, 9.971], [3.828, 7.487, 10.032], [-0.023, 3.125, 10.191], [5.33, 9.892, 10.527], [1.851, 9.524, 10.736], [5.35, 4.525, 10.956], [2.388, 0.978, 11.146], [5.403, 1.388, 11.459], [2.368, 3.897, 11.713], [7.449, 10.403, 11.867], [4.012, 6.121, 12.11], [6.474, 7.606, 11.967], [1.747, 7.066, 12.195], [0.254, 1.495, 12.083], [3.886, 8.471, 12.185], [7.852, 5.376, 12.297], [6.805, 3.522, 12.36], [3.677, 10.757, 12.355], [1.53, 11.125, 12.952], [4.76, 3.293, 13.201], [6.174, 1.87, 14.086], [5.958, 10.909, 14.063], [0.767, 6.342, 14.31], [3.265, 1.274, 14.043], [0.752, 8.976, 14.158], [0.563, 0.976, 14.261], [5.945, 5.471, 14.25], [3.424, 9.89, 14.316], [3.287, 4.714, 13.992], [5.868, 8.228, 14.361], [0.738, 3.598, 14.364], [3.391, 7.289, 14.494], [4.601, 6.207, 16.428], [4.558, 0.383, 16.206], [1.982, 8.229, 16.396], [7.135, 4.374, 16.384], [1.94, 2.206, 16.192], [7.117, 10.013, 16.375], [2.025, 5.345, 16.462], [1.918, 11.025, 16.212], [7.143, 7.233, 16.467], [4.523, 3.332, 16.168], [7.044, 1.392, 16.476], [4.61, 9.208, 16.47], [3.305, 4.207, 18.454], [3.24, 10.16, 18.486], [0.693, 6.253, 18.479], [5.78, 2.425, 18.437], [0.738, 0.353, 18.446], [5.838, 8.206, 18.546], [0.727, 3.313, 18.441], [0.695, 9.198, 18.472], [5.786, 5.208, 18.501], [3.297, 1.354, 18.388], [5.836, 11.063, 18.471], [3.3, 7.284, 18.521], [2.042, 2.182, 20.484], [1.873, 8.234, 20.523], [7.139, 4.335, 20.464], [4.626, 0.449, 20.638], [7.124, 10.192, 20.655], [4.563, 6.263, 20.615], [7.133, 1.298, 20.445], [7.14, 7.262, 20.546], [4.502, 3.237, 20.749], [1.986, 11.062, 20.642], [4.594, 9.27, 20.605], [1.996, 5.308, 20.476]]}, "structure_relaxed_in_r2scan": {"lattice_angstrom": [[7.738, 0.0, 0.0], [0.0, 11.608, 0.0], [-0.982, -0.738, 38.522]], "species": ["Sc", "Co", "Sc", "Co", "Co", "Co", "Sc", "Co", "Co", "Sc", "Sc", "P", "P", "P", "Co", "P", "Co", "Al", "Al", "Sc", "P", "Co", "P", "Co", "Co", "Sc", "Co", "Co", "Al", "Sc", "Al", "Al", "Sc", "Al", "Sc", "Sc", "P", "P", "P", "P", "P", "P", "Al", "Al", "Al", "Al", "Al", "Al", "P", "P", "P", "P", "P", "P", "Al", "Al", "Al", "Al", "Al", "Al", "P", "P", "P", "P", "P", "P", "Al", "Al", "Al", "Al", "Al", "Al", "P", "P", "P", "P", "P", "P", "Al", "Al", "Al", "Al", "Al", "Al", "P", "P", "P", "P", "P", "P", "Al", "Al", "Al", "Al", "Al", "Al", "P", "P", "P", "P", "P", "P", "Al", "Al", "Al", "Al", "Al", "Al", "P", "P", "P", "P", "P", "P", "Al", "Al", "Al", "Al", "Al", "Al", "P", "P", "P", "P", "P", "P", "Al", "Al", "Al", "Sc", "Sc", "Al", "Al", "Sc", "Sc", "P", "P", "Sc", "Al", "Co", "Co", "P", "Co", "P", "Co", "P", "Co", "Sc", "Co", "Sc", "Sc", "P", "Sc", "Co", "Co", "Co", "Sc", "Sc", "Co", "Co", "Co", "Co", "Co", "Co", "Sc", "Sc", "Sc", "Sc", "Sc", "Sc", "Co", "Co", "Co", "Co", "Co", "Co", "Sc", "Sc", "Sc", "Sc", "Sc", "Sc", "Co", "Co", "Co", "Co", "Co", "Co", "Sc", "Sc", "Sc", "Sc", "Sc", "Sc"], "cartesian_positions_angstrom": [[1.757, 3.871, -16.255], [6.775, 0.092, -16.03], [4.149, 8.043, -15.989], [6.932, 2.536, -15.983], [4.155, 5.417, -15.7], [6.705, 8.802, -15.806], [7.036, 6.089, -15.822], [1.516, 1.142, -15.812], [1.663, 7.258, -15.728], [1.376, 9.973, -15.687], [4.337, 1.635, -15.371], [5.125, 10.508, -15.334], [5.671, 3.912, -14.96], [1.998, 2.649, -14.052], [0.078, 3.956, -13.972], [5.828, 7.724, -13.92], [3.803, 3.773, -13.818], [2.112, 5.513, -14.074], [6.928, 9.901, -13.724], [-0.096, 1.161, -13.863], [1.63, 8.071, -13.679], [3.712, 7.213, -13.571], [2.325, 0.08, -13.931], [5.636, 5.585, -13.559], [5.403, 0.099, -13.416], [3.832, 9.65, -13.071], [1.229, 10.175, -12.709], [3.306, 1.516, -12.671], [7.695, 5.953, -12.696], [5.642, 2.958, -12.301], [3.862, 5.342, -12.129], [7.042, 11.444, -11.456], [1.485, 3.658, -11.707], [4.505, 0.043, -11.168], [2.039, 7.539, -11.24], [5.622, 7.513, -11.283], [0.192, 9.405, -10.565], [7.674, 1.922, -10.446], [3.885, 9.497, -10.357], [3.707, 2.151, -10.439], [0.087, 5.738, -10.275], [3.881, 5.968, -9.929], [5.729, 1.93, -9.056], [5.94, 9.823, -9.118], [1.928, 9.667, -8.918], [1.85, 1.922, -8.966], [5.929, 5.782, -8.734], [1.884, 5.813, -8.687], [5.816, 0.034, -7.594], [1.932, 11.611, -7.577], [5.886, 7.848, -7.584], [1.898, 3.806, -7.493], [1.95, 7.797, -7.449], [5.8, 3.794, -7.525], [3.887, -0.005, -6.187], [3.863, 3.861, -6.154], [3.945, 7.754, -6.172], [-0.011, 0.003, -6.178], [-0.026, 3.852, -6.134], [0.0, 7.759, -6.132], [3.869, 1.935, -4.788], [3.869, 5.804, -4.788], [3.869, 9.673, -4.788], [0.0, 1.935, -4.788], [0.0, 5.804, -4.788], [0.0, 9.673, -4.788], [5.804, 9.673, -3.42], [5.804, 1.935, -3.42], [5.804, 5.804, -3.42], [1.935, 9.673, -3.42], [1.935, 1.935, -3.42], [1.935, 5.804, -3.42], [5.804, 11.608, -2.052], [5.804, 3.869, -2.052], [5.804, 7.738, -2.052], [1.935, 11.608, -2.052], [1.935, 3.869, -2.052], [1.935, 7.738, -2.052], [0.0, 7.738, -0.684], [0.0, 0.0, -0.684], [0.0, 3.869, -0.684], [3.869, 7.738, -0.684], [3.869, 0.0, -0.684], [3.869, 3.869, -0.684], [0.0, 9.673, 0.684], [0.0, 1.935, 0.684], [0.0, 5.804, 0.684], [3.869, 9.673, 0.684], [3.869, 1.935, 0.684], [3.869, 5.804, 0.684], [1.935, 5.804, 2.052], [1.935, 9.673, 2.052], [1.935, 1.935, 2.052], [5.804, 5.804, 2.052], [5.804, 9.673, 2.052], [5.804, 1.935, 2.052], [1.935, 7.738, 3.42], [1.935, 11.608, 3.42], [1.935, 3.869, 3.42], [5.804, 7.738, 3.42], [5.804, 11.608, 3.42], [5.804, 3.869, 3.42], [3.869, 3.869, 4.788], [3.869, 7.738, 4.788], [3.869, 0.0, 4.788], [7.738, 3.869, 4.788], [7.738, 7.738, 4.788], [7.738, 0.0, 4.788], [3.869, 5.806, 6.217], [3.9, 9.674, 6.139], [3.812, 1.948, 6.137], [7.788, 5.802, 6.147], [7.769, 9.69, 6.148], [7.76, 1.945, 6.184], [5.752, 2.043, 7.448], [5.836, 9.715, 7.488], [1.975, 9.592, 7.498], [5.877, 5.903, 7.524], [1.951, 1.993, 7.63], [1.917, 5.695, 7.642], [5.634, 0.149, 8.818], [5.931, 3.94, 8.837], [2.066, 11.565, 8.907], [1.74, 7.697, 8.885], [5.99, 7.837, 8.969], [2.059, 3.809, 9.145], [7.719, 0.336, 9.906], [3.84, 7.604, 9.868], [0.028, 3.154, 10.244], [5.363, 9.908, 10.504], [1.806, 9.543, 10.745], [5.297, 4.477, 11.004], [2.36, 1.041, 11.175], [5.384, 1.28, 11.494], [2.455, 4.041, 11.889], [7.431, 10.55, 11.873], [4.012, 6.259, 11.77], [6.467, 7.612, 11.985], [1.644, 7.074, 12.046], [0.205, 1.444, 12.066], [3.876, 8.536, 12.124], [7.786, 5.35, 12.279], [6.787, 3.466, 12.377], [3.661, 10.78, 12.346], [1.538, 11.104, 12.947], [4.768, 3.265, 13.221], [6.131, 1.777, 14.085], [5.884, 10.816, 14.06], [0.771, 6.252, 14.28], [3.236, 1.313, 14.057], [0.76, 8.911, 14.101], [0.532, 0.897, 14.241], [5.881, 5.439, 14.222], [3.381, 9.74, 14.246], [3.191, 4.219, 14.374], [5.822, 8.136, 14.348], [0.634, 3.524, 14.363], [3.34, 7.061, 14.327], [4.565, 6.169, 16.406], [4.557, 0.309, 16.215], [1.997, 8.117, 16.334], [7.103, 4.344, 16.409], [1.926, 2.264, 16.218], [7.124, 9.986, 16.35], [1.996, 5.275, 16.479], [1.943, 10.971, 16.178], [7.151, 7.18, 16.409], [4.574, 3.251, 16.224], [7.042, 1.32, 16.479], [4.57, 9.079, 16.389], [3.291, 4.175, 18.497], [3.229, 10.083, 18.456], [0.665, 6.211, 18.489], [5.762, 2.378, 18.473], [0.738, 0.293, 18.418], [5.827, 8.142, 18.508], [0.704, 3.263, 18.46], [0.697, 9.144, 18.44], [5.776, 5.19, 18.502], [3.278, 1.307, 18.376], [5.802, 10.975, 18.43], [3.284, 7.231, 18.528], [2.034, 2.123, 20.447], [1.857, 8.199, 20.542], [7.1, 4.275, 20.461], [4.598, 0.444, 20.595], [7.154, 10.124, 20.611], [4.555, 6.218, 20.632], [7.102, 1.219, 20.419], [7.127, 7.224, 20.536], [4.482, 3.228, 20.763], [1.992, 11.02, 20.616], [4.612, 9.212, 20.607], [1.974, 5.292, 20.539]]}}, {"contact_face": "(111)", "contact_strains_percent": [4.6, 0.7], "area_angstrom2": 89.8, "formula": "Al47Co35P55Sc37", "electron_barrier_eV": 0.73, "hole_barrier_eV": 1.53, "interface_energy_J_per_m2": 0.32, "rough_electron_barriers_at_the_semiconductors_upper_and_lower_faces_from_the_field_in_its_middle_eV": [0.58, 0.88], "k_mesh": [4, 2, 1], "largest_force_eV_per_angstrom": 0.084, "relaxation_settled": true, "thickest_mixed_layer_angstrom": 3.1, "contact_atoms": 72, "contact_atoms_over_3.6_angstrom_from_the_semiconductors": 35, "structure_from_the_learned_potential": {"lattice_angstrom": [[-7.738, 0.0, 0.0], [-3.869, -11.608, 0.0], [1.934, 3.44, 35.371]], "species": ["Co", "Co", "Co", "Co", "Co", "Sc", "Sc", "Sc", "Sc", "Sc", "Co", "Co", "Co", "Co", "Co", "Sc", "Sc", "Sc", "P", "Sc", "P", "P", "P", "P", "P", "Sc", "Sc", "Al", "Al", "Al", "Al", "P", "P", "Al", "P", "P", "P", "P", "Al", "Al", "Al", "Al", "Al", "Al", "P", "P", "P", "P", "P", "P", "Al", "Al", "Al", "Al", "Al", "Al", "P", "P", "P", "P", "P", "P", "Al", "Al", "Al", "Al", "Al", "Al", "P", "P", "P", "P", "P", "P", "Al", "Al", "Al", "Al", "Al", "Al", "P", "P", "P", "P", "P", "P", "Al", "Al", "Al", "Al", "Al", "Al", "P", "P", "P", "P", "P", "P", "Al", "Al", "Al", "Al", "Al", "Al", "P", "P", "P", "P", "P", "P", "Al", "Al", "Al", "Al", "Al", "Al", "Sc", "Co", "P", "Co", "P", "Co", "Co", "P", "Sc", "P", "Co", "P", "Sc", "P", "Sc", "Sc", "Sc", "P", "Co", "Co", "Co", "Co", "Co", "Sc", "Sc", "Sc", "Sc", "Sc", "Co", "Co", "Co", "Co", "Co", "Sc", "Sc", "Sc", "Sc", "Sc", "Co", "Co", "Co", "Co", "Co", "Sc", "Sc", "Sc", "Sc", "Sc", "Co", "Co", "Co", "Co", "Co", "Sc", "Sc", "Sc", "Sc", "Sc"], "cartesian_positions_angstrom": [[-7.518, -5.734, -14.236], [-7.727, -10.456, -14.048], [-3.767, -3.404, -14.078], [0.019, -1.016, -14.035], [-3.789, -8.05, -14.037], [-5.042, -5.732, -13.482], [-5.192, -10.328, -13.22], [-5.212, -1.184, -13.226], [-8.925, -8.07, -13.086], [-1.113, -3.317, -13.042], [-2.545, -10.508, -12.588], [-2.545, -1.082, -12.571], [-6.314, -7.709, -12.308], [-6.279, -3.683, -12.248], [-7.802, -5.681, -11.986], [-3.801, -3.69, -11.471], [-3.861, -7.743, -11.325], [-7.682, -11.224, -11.036], [-5.899, -5.714, -11.002], [0.048, -0.28, -10.92], [-9.621, -9.416, -10.847], [-5.862, -9.374, -10.856], [-5.765, -2.071, -10.74], [-1.955, -2.009, -10.702], [-1.995, -5.73, -11.092], [-7.839, -7.554, -10.06], [-0.046, -3.764, -9.89], [-3.92, -2.215, -8.926], [-5.183, -5.804, -8.699], [-5.768, -10.031, -8.586], [-9.746, -10.028, -8.566], [-7.795, -11.435, -8.257], [-3.87, -11.376, -8.288], [-2.568, -5.797, -8.756], [-5.773, -3.734, -7.637], [-5.872, -7.828, -7.546], [-9.602, -7.817, -7.555], [-1.982, -3.737, -7.664], [-7.73, -7.748, -6.091], [-7.755, -3.828, -6.192], [-3.876, -7.767, -6.165], [-3.867, -3.866, -6.153], [-3.182, 0.0, -5.983], [-0.614, -0.008, -6.026], [-7.738, -5.804, -4.788], [-7.738, -1.935, -4.788], [-3.869, -5.804, -4.788], [-3.869, -1.935, -4.788], [-7.738, -9.673, -4.788], [-3.869, -9.673, -4.788], [-5.804, -9.673, -3.42], [-5.804, -5.804, -3.42], [-9.673, -9.673, -3.42], [-1.935, -5.804, -3.42], [-1.935, -1.935, -3.42], [-5.804, -1.935, -3.42], [-5.804, -7.738, -2.052], [-5.804, -3.869, -2.052], [-9.673, -7.738, -2.052], [-1.935, -3.869, -2.052], [-1.935, 0.0, -2.052], [-5.804, 0.0, -2.052], [-3.869, -11.608, -0.684], [-3.869, -7.738, -0.684], [-7.738, -11.608, -0.684], [-7.738, -7.738, -0.684], [-7.738, -3.869, -0.684], [-3.869, -3.869, -0.684], [-3.869, -9.673, 0.684], [-3.869, -5.804, 0.684], [-7.738, -9.673, 0.684], [-7.738, -5.804, 0.684], [-7.738, -1.935, 0.684], [-3.869, -1.935, 0.684], [-5.804, -1.935, 2.052], [-9.673, -9.673, 2.052], [-1.935, -1.935, 2.052], [-5.804, -9.673, 2.052], [-5.804, -5.804, 2.052], [-1.935, -5.804, 2.052], [-9.673, -11.608, 3.42], [-9.673, -7.738, 3.42], [-5.804, -11.608, 3.42], [-5.804, -7.738, 3.42], [-5.804, -3.869, 3.42], [-1.935, -3.869, 3.42], [-3.869, -3.869, 4.788], [-7.738, -11.608, 4.788], [-7.738, -3.869, 4.788], [-3.869, -11.608, 4.788], [-3.869, -7.738, 4.788], [-7.738, -7.738, 4.788], [-3.86, -1.961, 6.159], [-7.736, -9.661, 6.173], [-7.731, -1.943, 6.132], [-3.886, -9.663, 6.133], [-3.912, -5.798, 6.206], [-7.725, -5.795, 6.201], [-1.953, -5.8, 7.502], [-9.708, -9.711, 7.477], [-1.908, -1.893, 7.49], [-5.812, -1.975, 7.502], [-5.783, -9.664, 7.531], [-5.828, -5.774, 7.652], [-5.753, -0.032, 8.79], [-9.791, -7.801, 8.924], [-5.773, -11.597, 8.889], [-1.801, -3.779, 8.964], [-5.884, -7.766, 8.992], [-5.688, -3.809, 9.04], [-7.658, -0.511, 10.064], [-7.767, -8.619, 10.267], [-7.738, -11.549, 10.292], [-3.678, -3.095, 10.334], [-7.641, -3.329, 10.472], [-4.037, -7.742, 10.491], [-9.269, -5.932, 10.54], [-6.272, -5.494, 10.581], [-4.022, -5.405, 11.314], [-3.89, -1.448, 12.135], [-11.156, -10.986, 12.138], [-7.83, -7.472, 12.354], [-7.578, -1.557, 12.21], [-7.567, -5.268, 12.315], [-5.542, -3.635, 12.536], [-6.179, -8.964, 12.503], [-3.946, -8.975, 12.523], [-1.93, -2.333, 12.474], [-8.786, -10.095, 12.673], [-9.944, -7.673, 12.832], [-5.796, -11.449, 13.226], [-5.384, -6.659, 13.311], [-2.232, -4.841, 13.373], [-5.545, -1.371, 13.599], [-10.865, -11.524, 14.244], [-7.085, -4.873, 14.363], [-3.298, -2.488, 14.276], [-7.084, -9.287, 14.432], [-3.23, -6.986, 14.571], [-8.195, -2.383, 14.851], [-8.317, -7.062, 15.121], [-4.434, -9.216, 15.169], [-4.502, -4.598, 15.383], [-8.179, -11.473, 15.34], [-5.715, -6.92, 16.07], [-1.858, -4.662, 15.989], [-5.687, -2.195, 15.739], [-5.638, -11.525, 15.947], [-9.571, -9.289, 16.038], [-10.894, -11.578, 16.897], [-6.978, -9.203, 17.007], [-3.122, -6.949, 17.032], [-7.092, -4.628, 16.954], [-3.004, -2.278, 16.821], [-4.42, -9.268, 17.768], [-8.306, -6.92, 17.767], [-4.424, -4.602, 17.844], [-8.247, -2.286, 17.731], [-8.258, -11.586, 17.814], [-5.664, -2.295, 18.538], [-5.697, -11.603, 18.654], [-9.594, -9.278, 18.666], [-5.735, -6.916, 18.704], [-1.856, -4.557, 18.699], [-10.862, -11.599, 19.58], [-7.036, -9.279, 19.54], [-3.167, -6.919, 19.563], [-7.012, -4.569, 19.597], [-3.09, -2.276, 19.418], [-4.471, -4.635, 20.39], [-8.159, -2.254, 20.449], [-8.329, -11.567, 20.37], [-4.454, -9.277, 20.353], [-8.336, -6.913, 20.36]]}, "structure_relaxed_in_r2scan": {"lattice_angstrom": [[-7.738, 0.0, 0.0], [-3.869, -11.608, 0.0], [1.965, 3.429, 35.362]], "species": ["Co", "Co", "Co", "Co", "Co", "Sc", "Sc", "Sc", "Sc", "Sc", "Co", "Co", "Co", "Co", "Co", "Sc", "Sc", "Sc", "P", "Sc", "P", "P", "P", "P", "P", "Sc", "Sc", "Al", "Al", "Al", "Al", "P", "P", "Al", "P", "P", "P", "P", "Al", "Al", "Al", "Al", "Al", "Al", "P", "P", "P", "P", "P", "P", "Al", "Al", "Al", "Al", "Al", "Al", "P", "P", "P", "P", "P", "P", "Al", "Al", "Al", "Al", "Al", "Al", "P", "P", "P", "P", "P", "P", "Al", "Al", "Al", "Al", "Al", "Al", "P", "P", "P", "P", "P", "P", "Al", "Al", "Al", "Al", "Al", "Al", "P", "P", "P", "P", "P", "P", "Al", "Al", "Al", "Al", "Al", "Al", "P", "P", "P", "P", "P", "P", "Al", "Al", "Al", "Al", "Al", "Al", "Sc", "Co", "P", "Co", "P", "Co", "Co", "P", "Sc", "P", "Co", "P", "Sc", "P", "Sc", "Sc", "Sc", "P", "Co", "Co", "Co", "Co", "Co", "Sc", "Sc", "Sc", "Sc", "Sc", "Co", "Co", "Co", "Co", "Co", "Sc", "Sc", "Sc", "Sc", "Sc", "Co", "Co", "Co", "Co", "Co", "Sc", "Sc", "Sc", "Sc", "Sc", "Co", "Co", "Co", "Co", "Co", "Sc", "Sc", "Sc", "Sc", "Sc"], "cartesian_positions_angstrom": [[-7.57, -5.749, -14.248], [-7.721, -10.468, -14.049], [-3.821, -3.386, -14.048], [-0.012, -0.989, -14.017], [-3.814, -8.048, -14.025], [-5.071, -5.73, -13.496], [-5.195, -10.291, -13.22], [-5.235, -1.189, -13.179], [-8.927, -8.074, -13.095], [-1.207, -3.332, -13.032], [-2.6, -10.52, -12.56], [-2.574, -1.025, -12.546], [-6.388, -7.692, -12.334], [-6.377, -3.725, -12.295], [-7.82, -5.681, -12.014], [-3.872, -3.776, -11.413], [-3.842, -7.65, -11.347], [-7.682, -11.067, -11.122], [-5.92, -5.721, -11.012], [-0.061, -0.35, -10.959], [-9.663, -9.357, -10.848], [-5.817, -9.304, -10.864], [-5.911, -2.134, -10.753], [-2.105, -2.023, -10.671], [-1.968, -5.692, -11.028], [-7.87, -7.528, -10.08], [-0.194, -3.798, -9.887], [-4.162, -2.096, -9.027], [-5.178, -5.796, -8.7], [-5.782, -9.986, -8.623], [-9.781, -10.001, -8.572], [-7.829, -11.383, -8.274], [-3.905, -11.361, -8.31], [-2.526, -5.802, -8.697], [-5.707, -3.729, -7.616], [-5.861, -7.818, -7.534], [-9.615, -7.835, -7.529], [-1.881, -3.778, -7.608], [-7.732, -7.742, -6.094], [-7.709, -3.841, -6.18], [-3.874, -7.768, -6.15], [-3.798, -3.865, -6.16], [-3.213, 0.0, -5.988], [-0.621, -0.004, -6.036], [-7.738, -5.804, -4.788], [-7.738, -1.935, -4.788], [-3.869, -5.804, -4.788], [-3.869, -1.935, -4.788], [-7.738, -9.673, -4.788], [-3.869, -9.673, -4.788], [-5.804, -9.673, -3.42], [-5.804, -5.804, -3.42], [-9.673, -9.673, -3.42], [-1.935, -5.804, -3.42], [-1.935, -1.935, -3.42], [-5.804, -1.935, -3.42], [-5.804, -7.738, -2.052], [-5.804, -3.869, -2.052], [-9.673, -7.738, -2.052], [-1.935, -3.869, -2.052], [-1.935, 0.0, -2.052], [-5.804, 0.0, -2.052], [-3.869, -11.608, -0.684], [-3.869, -7.738, -0.684], [-7.738, -11.608, -0.684], [-7.738, -7.738, -0.684], [-7.738, -3.869, -0.684], [-3.869, -3.869, -0.684], [-3.869, -9.673, 0.684], [-3.869, -5.804, 0.684], [-7.738, -9.673, 0.684], [-7.738, -5.804, 0.684], [-7.738, -1.935, 0.684], [-3.869, -1.935, 0.684], [-5.804, -1.935, 2.052], [-9.673, -9.673, 2.052], [-1.935, -1.935, 2.052], [-5.804, -9.673, 2.052], [-5.804, -5.804, 2.052], [-1.935, -5.804, 2.052], [-9.673, -11.608, 3.42], [-9.673, -7.738, 3.42], [-5.804, -11.608, 3.42], [-5.804, -7.738, 3.42], [-5.804, -3.869, 3.42], [-1.935, -3.869, 3.42], [-3.869, -3.869, 4.788], [-7.738, -11.608, 4.788], [-7.738, -3.869, 4.788], [-3.869, -11.608, 4.788], [-3.869, -7.738, 4.788], [-7.738, -7.738, 4.788], [-3.88, -1.952, 6.173], [-7.734, -9.666, 6.169], [-7.748, -1.939, 6.128], [-3.89, -9.667, 6.127], [-3.918, -5.794, 6.196], [-7.735, -5.79, 6.184], [-1.955, -5.776, 7.497], [-9.71, -9.713, 7.475], [-1.918, -1.866, 7.503], [-5.848, -1.972, 7.522], [-5.783, -9.66, 7.535], [-5.841, -5.754, 7.63], [-5.777, -0.024, 8.807], [-9.784, -7.781, 8.891], [-5.759, -11.577, 8.922], [-1.817, -3.761, 8.95], [-5.917, -7.746, 8.948], [-5.729, -3.817, 9.039], [-7.644, -0.427, 10.162], [-7.784, -8.606, 10.245], [-7.748, -11.54, 10.289], [-3.689, -3.147, 10.332], [-7.716, -3.308, 10.528], [-4.062, -7.697, 10.405], [-9.234, -5.938, 10.554], [-6.395, -5.385, 10.634], [-4.001, -5.397, 11.328], [-3.923, -1.487, 12.12], [-11.182, -10.955, 12.347], [-7.873, -7.522, 12.336], [-7.526, -1.546, 12.248], [-7.593, -5.354, 12.438], [-5.582, -3.673, 12.524], [-6.194, -8.992, 12.459], [-3.973, -8.915, 12.384], [-1.92, -2.376, 12.456], [-8.798, -10.103, 12.718], [-9.974, -7.73, 12.861], [-5.814, -11.473, 13.231], [-5.367, -6.701, 13.316], [-2.225, -4.854, 13.389], [-5.43, -1.449, 13.697], [-10.77, -11.682, 14.369], [-7.013, -4.896, 14.425], [-3.298, -2.478, 14.279], [-6.98, -9.27, 14.449], [-3.219, -6.977, 14.588], [-8.188, -2.409, 14.874], [-8.278, -7.07, 15.12], [-4.325, -9.278, 15.115], [-4.472, -4.624, 15.379], [-8.127, -11.476, 15.369], [-5.68, -6.938, 16.063], [-1.848, -4.656, 16.025], [-5.676, -2.264, 15.821], [-5.599, -11.54, 15.978], [-9.524, -9.315, 16.068], [-10.863, -11.6, 16.938], [-6.915, -9.214, 17.003], [-3.103, -6.96, 17.031], [-7.071, -4.653, 16.967], [-2.995, -2.289, 16.848], [-4.376, -9.284, 17.77], [-8.276, -6.942, 17.783], [-4.403, -4.607, 17.843], [-8.253, -2.299, 17.744], [-8.238, -11.586, 17.834], [-5.673, -2.304, 18.556], [-5.682, -11.612, 18.682], [-9.557, -9.274, 18.681], [-5.708, -6.932, 18.696], [-1.832, -4.574, 18.71], [-10.848, -11.612, 19.588], [-7.012, -9.274, 19.565], [-3.141, -6.929, 19.562], [-6.981, -4.58, 19.585], [-3.1, -2.283, 19.41], [-4.453, -4.639, 20.38], [-8.179, -2.276, 20.484], [-8.333, -11.572, 20.398], [-4.437, -9.285, 20.368], [-8.303, -6.921, 20.386]]}}, {"contact_face": "(100)", "contact_strains_percent": [-2.5, -2.5], "area_angstrom2": 74.9, "formula": "Al40Co31P45Sc40", "electron_barrier_eV": 0.12, "hole_barrier_eV": 2.14, "interface_energy_J_per_m2": 0.49, "depth_of_the_deepest_atom_whose_bonding_differs_from_the_bulks_angstrom": 4.2, "k_mesh": [4, 4, 1], "largest_force_eV_per_angstrom": 0.086, "relaxation_settled": true, "thickest_mixed_layer_angstrom": 3.1, "contact_atoms": 71, "contact_atoms_over_3.6_angstrom_from_the_semiconductors": 43, "structure_from_the_learned_potential": {"lattice_angstrom": [[3.869, 7.738, 0.0], [-7.738, 3.869, 0.0], [-3.339, -0.832, 37.424]], "species": ["Sc", "Sc", "Sc", "Sc", "Sc", "Sc", "Sc", "Sc", "Co", "Co", "Co", "Co", "Co", "Co", "Co", "Sc", "P", "Sc", "P", "Sc", "Sc", "Sc", "P", "P", "P", "Al", "Al", "Al", "Al", "Sc", "Al", "P", "P", "P", "P", "P", "Al", "Al", "Al", "Al", "Al", "P", "P", "P", "P", "P", "Al", "Al", "Al", "Al", "Al", "P", "P", "P", "P", "P", "Al", "Al", "Al", "Al", "Al", "P", "P", "P", "P", "P", "Al", "Al", "Al", "Al", "Al", "P", "P", "P", "P", "P", "Al", "Al", "Al", "Al", "Al", "P", "P", "P", "P", "P", "Al", "Al", "Al", "Al", "Al", "P", "P", "P", "P", "P", "Al", "Al", "Al", "Al", "Al", "Sc", "Sc", "P", "P", "P", "P", "P", "Sc", "Sc", "Sc", "Sc", "Sc", "Sc", "Sc", "Sc", "Co", "Co", "Co", "Co", "Co", "Co", "Co", "Co", "Sc", "Sc", "Sc", "Sc", "Sc", "Sc", "Sc", "Sc", "Co", "Co", "Co", "Co", "Co", "Co", "Co", "Co", "Sc", "Sc", "Sc", "Sc", "Sc", "Sc", "Sc", "Sc", "Co", "Co", "Co", "Co", "Co", "Co", "Co", "Co"], "cartesian_positions_angstrom": [[-3.429, 11.032, -14.305], [-0.617, 2.433, -14.302], [-5.395, 7.224, -14.243], [-2.523, 8.087, -14.178], [1.362, 6.155, -14.006], [-1.6, 5.278, -14.147], [-4.437, 4.252, -14.143], [0.45, 9.076, -13.999], [-1.197, 0.457, -12.822], [-6.41, 5.384, -12.84], [-1.587, 9.956, -12.793], [-0.074, 4.325, -12.274], [-3.72, 6.195, -12.497], [-4.288, 9.192, -12.588], [-0.569, 7.008, -12.446], [-2.512, 3.773, -11.452], [-0.364, 2.119, -11.638], [2.01, 3.65, -11.173], [-0.436, 9.633, -11.036], [-2.427, 7.904, -10.965], [1.534, 7.897, -10.822], [-6.195, 3.836, -10.933], [-0.289, 5.745, -10.563], [-4.013, 5.689, -10.271], [-4.322, 9.81, -10.475], [-0.846, 2.092, -9.18], [-2.034, 5.705, -8.887], [1.613, 5.79, -8.85], [-6.018, 5.824, -8.661], [0.03, 9.791, -8.592], [-3.203, 9.685, -8.377], [1.843, 7.879, -7.705], [-1.876, 7.778, -7.656], [-1.915, 3.779, -7.557], [-5.729, 3.788, -7.547], [1.955, 3.923, -7.454], [0.02, 7.728, -6.141], [-3.814, 3.878, -6.084], [-3.801, 7.769, -6.152], [-0.05, -0.017, -6.215], [-0.006, 3.854, -6.121], [0.0, 9.673, -4.788], [-3.869, 5.804, -4.788], [-3.869, 9.673, -4.788], [0.0, 1.935, -4.788], [0.0, 5.804, -4.788], [1.935, 5.804, -3.42], [-1.935, 1.935, -3.42], [-1.935, 5.804, -3.42], [-1.935, 9.673, -3.42], [-5.804, 5.804, -3.42], [1.935, 7.738, -2.052], [-1.935, 3.869, -2.052], [-1.935, 7.738, -2.052], [-5.804, 3.869, -2.052], [1.935, 3.869, -2.052], [-3.869, 7.738, -0.684], [0.0, 0.0, -0.684], [0.0, 3.869, -0.684], [0.0, 7.738, -0.684], [-3.869, 3.869, -0.684], [-3.869, 9.673, 0.684], [0.0, 1.935, 0.684], [0.0, 5.804, 0.684], [-3.869, 1.935, 0.684], [-3.869, 5.804, 0.684], [-1.935, 5.804, 2.052], [-1.935, 9.673, 2.052], [-5.804, 5.804, 2.052], [1.935, 5.804, 2.052], [-1.935, 1.935, 2.052], [-1.935, 7.738, 3.42], [-5.804, 3.869, 3.42], [1.935, 3.869, 3.42], [1.935, 7.738, 3.42], [-1.935, 3.869, 3.42], [0.0, 3.869, 4.788], [0.0, 7.738, 4.788], [-3.869, 3.869, 4.788], [-3.869, 7.738, 4.788], [0.0, 0.0, 4.788], [0.009, 5.827, 6.166], [-3.865, 1.924, 6.145], [-3.87, 5.803, 6.156], [-3.86, 9.681, 6.194], [-0.027, 1.913, 6.205], [-1.894, 9.625, 7.508], [-5.794, 5.782, 7.51], [-1.931, 5.807, 7.504], [1.933, 5.796, 7.541], [-1.994, 1.927, 7.562], [1.856, 3.838, 8.856], [-1.923, 3.897, 8.876], [-5.607, 3.822, 8.955], [1.864, 7.725, 8.986], [-2.0, 7.735, 8.987], [-7.593, 3.939, 10.145], [-0.173, 6.629, 10.222], [-4.069, 7.829, 10.3], [-3.688, 4.454, 10.353], [-0.018, 3.997, 10.325], [-1.521, 9.574, 10.971], [1.643, 8.484, 11.529], [-4.186, 9.849, 11.616], [0.16, 1.892, 11.664], [-3.99, 6.207, 11.948], [-3.255, 2.978, 12.095], [-0.716, 7.505, 12.36], [-1.95, 5.463, 13.667], [-5.966, 7.072, 13.668], [-3.088, 8.316, 13.71], [1.117, 6.224, 13.776], [-3.798, 11.359, 13.8], [-4.75, 4.38, 13.865], [-1.164, 2.571, 13.878], [-0.114, 9.239, 14.12], [-0.034, 4.416, 15.266], [-1.072, 7.228, 15.318], [1.943, 8.25, 15.307], [-3.906, 6.347, 15.35], [-4.861, 9.206, 15.351], [-6.78, 5.399, 15.393], [-2.042, 10.246, 15.397], [-2.949, 3.514, 15.49], [-1.966, 5.39, 16.966], [-5.845, 7.318, 16.934], [0.925, 6.342, 16.926], [-2.945, 8.27, 16.962], [-3.918, 11.175, 16.976], [-1.002, 2.476, 16.984], [-4.881, 4.422, 17.017], [-0.048, 9.24, 17.068], [-1.012, 7.306, 18.562], [-0.036, 4.417, 18.532], [-4.878, 9.236, 18.535], [-3.907, 6.353, 18.559], [-2.943, 3.451, 18.553], [1.891, 8.272, 18.536], [-6.814, 5.383, 18.548], [-1.987, 10.206, 18.55], [-1.976, 5.387, 20.158], [-1.013, 2.486, 20.088], [-5.839, 7.309, 20.119], [-4.879, 4.419, 20.133], [-0.05, 9.244, 20.104], [0.93, 6.341, 20.07], [-3.914, 11.175, 20.115], [-2.944, 8.271, 20.161], [-1.032, 7.299, 21.714], [-0.054, 4.412, 21.669], [-4.835, 9.213, 21.708], [-3.878, 6.333, 21.763], [-2.958, 3.486, 21.657], [1.913, 8.305, 21.661], [-6.833, 5.355, 21.681], [-2.004, 10.22, 21.65]]}, "structure_relaxed_in_r2scan": {"lattice_angstrom": [[3.869, 7.738, 0.0], [-7.738, 3.869, 0.0], [-3.295, -0.851, 37.447]], "species": ["Sc", "Sc", "Sc", "Sc", "Sc", "Sc", "Sc", "Sc", "Co", "Co", "Co", "Co", "Co", "Co", "Co", "Sc", "P", "Sc", "P", "Sc", "Sc", "Sc", "P", "P", "P", "Al", "Al", "Al", "Al", "Sc", "Al", "P", "P", "P", "P", "P", "Al", "Al", "Al", "Al", "Al", "P", "P", "P", "P", "P", "Al", "Al", "Al", "Al", "Al", "P", "P", "P", "P", "P", "Al", "Al", "Al", "Al", "Al", "P", "P", "P", "P", "P", "Al", "Al", "Al", "Al", "Al", "P", "P", "P", "P", "P", "Al", "Al", "Al", "Al", "Al", "P", "P", "P", "P", "P", "Al", "Al", "Al", "Al", "Al", "P", "P", "P", "P", "P", "Al", "Al", "Al", "Al", "Al", "Sc", "Sc", "P", "P", "P", "P", "P", "Sc", "Sc", "Sc", "Sc", "Sc", "Sc", "Sc", "Sc", "Co", "Co", "Co", "Co", "Co", "Co", "Co", "Co", "Sc", "Sc", "Sc", "Sc", "Sc", "Sc", "Sc", "Sc", "Co", "Co", "Co", "Co", "Co", "Co", "Co", "Co", "Sc", "Sc", "Sc", "Sc", "Sc", "Sc", "Sc", "Sc", "Co", "Co", "Co", "Co", "Co", "Co", "Co", "Co"], "cartesian_positions_angstrom": [[-3.44, 11.056, -14.22], [-0.658, 2.409, -14.315], [-5.452, 7.259, -14.21], [-2.565, 8.095, -14.17], [1.35, 6.213, -14.059], [-1.651, 5.262, -14.21], [-4.47, 4.259, -14.132], [0.421, 9.065, -13.976], [-1.227, 0.494, -12.745], [-6.422, 5.472, -12.864], [-1.542, 9.93, -12.775], [0.052, 4.351, -12.574], [-3.731, 6.17, -12.564], [-4.359, 9.225, -12.601], [-0.644, 6.944, -12.604], [-2.464, 3.836, -11.496], [-0.369, 2.208, -11.696], [1.916, 3.77, -11.068], [-0.4, 9.686, -10.982], [-2.378, 7.904, -11.01], [1.411, 7.68, -10.758], [-6.162, 3.879, -11.019], [-0.356, 5.672, -10.756], [-4.038, 5.739, -10.326], [-4.223, 9.814, -10.521], [-0.835, 2.091, -9.302], [-2.006, 5.688, -8.986], [2.27, 5.835, -8.5], [-5.98, 5.781, -8.71], [0.094, 9.837, -8.576], [-2.924, 9.722, -8.489], [1.81, 7.947, -7.633], [-1.878, 7.723, -7.659], [-1.883, 3.819, -7.575], [-5.675, 3.834, -7.455], [1.926, 3.828, -7.402], [0.003, 7.716, -6.148], [-3.739, 3.893, -6.074], [-3.806, 7.766, -6.183], [-0.052, -0.035, -6.257], [-0.033, 3.858, -6.112], [0.0, 9.673, -4.788], [-3.869, 5.804, -4.788], [-3.869, 9.673, -4.788], [0.0, 1.935, -4.788], [0.0, 5.804, -4.788], [1.935, 5.804, -3.42], [-1.935, 1.935, -3.42], [-1.935, 5.804, -3.42], [-1.935, 9.673, -3.42], [-5.804, 5.804, -3.42], [1.935, 7.738, -2.052], [-1.935, 3.869, -2.052], [-1.935, 7.738, -2.052], [-5.804, 3.869, -2.052], [1.935, 3.869, -2.052], [-3.869, 7.738, -0.684], [0.0, 0.0, -0.684], [0.0, 3.869, -0.684], [0.0, 7.738, -0.684], [-3.869, 3.869, -0.684], [-3.869, 9.673, 0.684], [0.0, 1.935, 0.684], [0.0, 5.804, 0.684], [-3.869, 1.935, 0.684], [-3.869, 5.804, 0.684], [-1.935, 5.804, 2.052], [-1.935, 9.673, 2.052], [-5.804, 5.804, 2.052], [1.935, 5.804, 2.052], [-1.935, 1.935, 2.052], [-1.935, 7.738, 3.42], [-5.804, 3.869, 3.42], [1.935, 3.869, 3.42], [1.935, 7.738, 3.42], [-1.935, 3.869, 3.42], [0.0, 3.869, 4.788], [0.0, 7.738, 4.788], [-3.869, 3.869, 4.788], [-3.869, 7.738, 4.788], [0.0, 0.0, 4.788], [0.008, 5.827, 6.158], [-3.868, 1.926, 6.139], [-3.871, 5.803, 6.142], [-3.865, 9.684, 6.175], [-0.021, 1.923, 6.187], [-1.904, 9.654, 7.509], [-5.792, 5.803, 7.518], [-1.939, 5.829, 7.508], [1.936, 5.8, 7.55], [-1.986, 1.946, 7.561], [1.862, 3.846, 8.863], [-1.937, 3.918, 8.861], [-5.611, 3.846, 8.933], [1.888, 7.745, 8.951], [-2.046, 7.767, 8.95], [-7.582, 3.96, 10.159], [-0.2, 6.65, 10.118], [-4.077, 7.853, 10.332], [-3.688, 4.416, 10.358], [-0.039, 4.005, 10.307], [-1.539, 9.572, 11.007], [1.635, 8.434, 11.511], [-4.214, 9.87, 11.62], [0.13, 1.923, 11.627], [-3.997, 6.172, 11.923], [-3.266, 2.925, 12.072], [-0.702, 7.436, 12.292], [-1.939, 5.484, 13.714], [-5.974, 7.022, 13.684], [-3.102, 8.274, 13.691], [1.115, 6.206, 13.807], [-3.777, 11.34, 13.801], [-4.704, 4.349, 13.851], [-1.188, 2.573, 13.849], [-0.128, 9.167, 14.089], [-0.038, 4.391, 15.317], [-1.056, 7.234, 15.4], [1.938, 8.238, 15.341], [-3.905, 6.333, 15.383], [-4.848, 9.194, 15.352], [-6.776, 5.365, 15.39], [-2.021, 10.216, 15.403], [-2.948, 3.474, 15.481], [-1.967, 5.37, 16.969], [-5.842, 7.298, 16.932], [0.935, 6.322, 16.95], [-2.95, 8.258, 16.952], [-3.908, 11.163, 16.972], [-1.002, 2.464, 16.976], [-4.873, 4.4, 16.998], [-0.048, 9.221, 17.054], [-1.006, 7.289, 18.565], [-0.03, 4.403, 18.548], [-4.869, 9.225, 18.553], [-3.904, 6.339, 18.564], [-2.936, 3.439, 18.566], [1.902, 8.263, 18.55], [-6.816, 5.371, 18.556], [-1.99, 10.192, 18.558], [-1.97, 5.38, 20.154], [-1.01, 2.479, 20.115], [-5.833, 7.299, 20.125], [-4.879, 4.407, 20.124], [-0.042, 9.233, 20.109], [0.943, 6.333, 20.113], [-3.912, 11.165, 20.129], [-2.94, 8.253, 20.17], [-1.002, 7.283, 21.713], [-0.03, 4.418, 21.691], [-4.836, 9.203, 21.725], [-3.887, 6.329, 21.755], [-2.955, 3.479, 21.681], [1.926, 8.291, 21.677], [-6.843, 5.361, 21.686], [-2.01, 10.194, 21.656]]}}, {"contact_face": "(110)", "contact_strains_percent": [6.8, 0.7], "area_angstrom2": 89.8, "formula": "Al48Co36P54Sc43", "electron_barrier_eV": 0.29, "hole_barrier_eV": 1.96, "interface_energy_J_per_m2": 0.27, "rough_electron_barriers_at_the_semiconductors_upper_and_lower_faces_from_the_field_in_its_middle_eV": [0.44, 0.14], "depth_of_the_deepest_atom_whose_bonding_differs_from_the_bulks_angstrom": 4.0, "k_mesh": [6, 2, 1], "largest_force_eV_per_angstrom": 0.086, "relaxation_settled": true, "thickest_mixed_layer_angstrom": 3.0, "contact_atoms": 79, "contact_atoms_over_3.6_angstrom_from_the_semiconductors": 43, "structure_from_the_learned_potential": {"lattice_angstrom": [[3.869, 3.869, 0.0], [-11.608, 11.608, 0.0], [1.335, 0.547, 37.154]], "species": ["Co", "Co", "Co", "Sc", "Sc", "Sc", "Co", "Sc", "Sc", "Sc", "Co", "Co", "P", "Co", "Sc", "P", "Co", "Sc", "Sc", "P", "Sc", "Sc", "P", "P", "P", "Sc", "Al", "Al", "Al", "Al", "Al", "Al", "P", "P", "P", "P", "P", "P", "Al", "Al", "Al", "Al", "Al", "Al", "P", "P", "P", "P", "P", "P", "Al", "Al", "Al", "Al", "Al", "Al", "P", "P", "P", "P", "P", "P", "Al", "Al", "Al", "Al", "Al", "Al", "P", "P", "P", "P", "P", "P", "Al", "Al", "Al", "Al", "Al", "Al", "P", "P", "P", "P", "P", "P", "Al", "Al", "Al", "Al", "Al", "Al", "P", "P", "P", "P", "P", "P", "Al", "Al", "Al", "Al", "Al", "Al", "P", "P", "P", "P", "P", "P", "Al", "Al", "Al", "Al", "Al", "Al", "Sc", "P", "P", "Sc", "P", "P", "Co", "Co", "Sc", "Sc", "Sc", "Sc", "Co", "Sc", "Co", "P", "P", "Co", "Sc", "Co", "Sc", "Co", "Co", "Co", "Sc", "Co", "Sc", "Sc", "Sc", "Co", "Co", "Co", "Co", "Co", "Co", "Sc", "Sc", "Sc", "Sc", "Sc", "Sc", "Co", "Co", "Co", "Co", "Co", "Co", "Sc", "Sc", "Sc", "Sc", "Sc", "Sc", "Co", "Co", "Co", "Co", "Co", "Co", "Sc", "Sc", "Sc", "Sc", "Sc", "Sc"], "cartesian_positions_angstrom": [[-6.642, 7.207, -13.642], [-6.031, 11.46, -13.664], [-9.428, 11.853, -13.602], [-2.109, 3.891, -13.635], [0.843, 2.596, -13.342], [-4.638, 9.089, -13.374], [-3.28, 6.618, -13.494], [-7.985, 9.542, -13.377], [-1.445, 8.64, -13.339], [-7.467, 13.755, -13.35], [-0.723, 6.161, -13.269], [-0.897, 0.588, -13.568], [1.143, 5.273, -12.787], [-2.375, 5.632, -11.554], [-6.417, 7.364, -11.322], [-4.513, 5.586, -10.717], [-0.336, 4.291, -11.497], [-6.063, 11.502, -11.368], [-9.612, 11.795, -11.316], [0.174, 2.336, -10.47], [0.497, 7.062, -10.953], [2.494, 4.112, -11.033], [-4.489, 9.499, -10.634], [-7.948, 9.607, -10.451], [-7.674, 13.579, -10.397], [-2.745, 7.621, -10.368], [-1.154, 5.218, -9.453], [-1.563, 9.654, -8.575], [-6.052, 9.624, -8.906], [-5.852, 13.522, -8.861], [-2.029, 1.959, -8.753], [1.938, 2.007, -8.855], [-1.976, 7.569, -7.661], [-5.846, 7.766, -7.469], [2.017, 3.876, -7.462], [-5.846, 11.569, -7.542], [-9.668, 11.627, -7.563], [-1.884, 3.939, -7.537], [-3.921, 11.59, -6.12], [-7.753, 11.614, -6.139], [-3.886, 3.867, -6.205], [-3.826, 7.75, -6.147], [0.05, 0.006, -6.111], [0.017, 3.867, -6.135], [-7.738, 9.673, -4.788], [-7.738, 13.542, -4.788], [-3.869, 5.804, -4.788], [-3.869, 9.673, -4.788], [0.0, 1.935, -4.788], [0.0, 5.804, -4.788], [-1.935, 9.673, -3.42], [-5.804, 9.673, -3.42], [1.935, 5.804, -3.42], [-1.935, 5.804, -3.42], [-5.804, 13.542, -3.42], [-9.673, 13.542, -3.42], [-5.804, 7.738, -2.052], [-5.804, 11.608, -2.052], [-1.935, 3.869, -2.052], [-1.935, 7.738, -2.052], [-9.673, 11.608, -2.052], [1.935, 3.869, -2.052], [-3.869, 3.869, -0.684], [-3.869, 7.738, -0.684], [0.0, 0.0, -0.684], [0.0, 3.869, -0.684], [-7.738, 7.738, -0.684], [-7.738, 11.608, -0.684], [-3.869, 5.804, 0.684], [-3.869, 9.673, 0.684], [0.0, 1.935, 0.684], [0.0, 5.804, 0.684], [-7.738, 9.673, 0.684], [-7.738, 13.542, 0.684], [1.935, 5.804, 2.052], [-1.935, 5.804, 2.052], [-5.804, 13.542, 2.052], [1.935, 1.935, 2.052], [-5.804, 5.804, 2.052], [-5.804, 9.673, 2.052], [-1.935, 3.869, 3.42], [-1.935, 7.738, 3.42], [-9.673, 11.608, 3.42], [1.935, 3.869, 3.42], [-5.804, 7.738, 3.42], [-5.804, 11.608, 3.42], [0.0, 0.0, 4.788], [0.0, 3.869, 4.788], [-7.738, 7.738, 4.788], [-7.738, 11.608, 4.788], [-3.869, 3.869, 4.788], [-3.869, 7.738, 4.788], [0.006, 1.918, 6.156], [-0.002, 5.821, 6.108], [-7.694, 9.658, 6.152], [-7.694, 13.558, 6.149], [-3.946, 5.806, 6.196], [-3.9, 9.664, 6.258], [-1.942, 5.809, 7.423], [1.907, 5.758, 7.474], [-9.634, 13.565, 7.48], [-5.739, 13.523, 7.491], [-5.842, 5.85, 7.667], [-5.864, 9.633, 7.65], [-1.75, 3.863, 8.77], [-9.501, 11.618, 8.805], [1.784, 3.86, 8.883], [-1.92, 7.647, 8.931], [-5.877, 11.654, 8.937], [-5.961, 7.759, 9.192], [0.067, 0.292, 9.815], [-3.665, 3.664, 10.077], [-3.853, 7.744, 10.34], [-0.054, 2.892, 10.38], [-7.752, 11.95, 10.388], [-4.229, 11.365, 10.588], [-1.418, 5.434, 10.919], [-3.995, 5.614, 11.438], [-7.938, 14.131, 11.513], [1.851, 4.66, 11.684], [-3.584, 9.406, 12.104], [-7.392, 10.591, 12.3], [-0.435, 3.578, 12.619], [-5.226, 10.688, 12.743], [-3.042, 3.677, 12.936], [-5.787, 13.064, 12.863], [-9.912, 13.019, 13.023], [-6.342, 8.04, 12.868], [-5.441, 5.613, 13.049], [-3.126, 7.104, 13.383], [-7.862, 15.175, 13.456], [-0.861, 5.582, 13.462], [-1.035, 1.805, 13.848], [0.728, 5.965, 14.972], [-3.681, 9.707, 14.939], [-8.106, 12.824, 15.249], [-6.851, 10.36, 14.965], [-4.818, 12.172, 15.096], [-5.353, 7.495, 15.099], [0.49, 1.524, 15.376], [2.191, 3.562, 15.379], [-1.885, 6.382, 15.33], [-9.995, 10.792, 15.389], [-4.383, 4.908, 15.379], [-1.058, 3.926, 15.48], [0.682, 3.805, 17.487], [-7.667, 14.887, 17.445], [-2.531, 4.62, 17.439], [-5.091, 9.814, 17.192], [-1.923, 9.226, 17.325], [-8.267, 10.387, 17.303], [-1.175, 1.839, 17.568], [-9.529, 12.929, 17.496], [-0.471, 6.439, 17.442], [-6.997, 7.921, 17.167], [-3.746, 7.305, 17.211], [-6.35, 12.282, 17.293], [0.335, 1.59, 19.571], [-7.926, 12.536, 19.462], [1.039, 6.131, 19.534], [-5.379, 7.567, 19.351], [-2.205, 6.939, 19.416], [-4.722, 12.005, 19.366], [2.335, 3.498, 19.592], [-9.908, 10.588, 19.448], [-0.952, 4.235, 19.594], [-3.486, 9.535, 19.373], [-4.153, 5.058, 19.41], [-6.668, 10.05, 19.391], [-7.675, 14.706, 21.654], [-8.272, 10.296, 21.598], [0.71, 3.688, 21.575], [-1.796, 9.288, 21.588], [-2.572, 4.737, 21.624], [-5.015, 9.817, 21.592], [-9.607, 12.732, 21.505], [-6.341, 12.23, 21.502], [-1.34, 1.867, 21.688], [-3.713, 7.348, 21.517], [-0.61, 6.761, 21.545], [-6.942, 7.865, 21.475]]}, "structure_relaxed_in_r2scan": {"lattice_angstrom": [[3.869, 3.869, 0.0], [-11.608, 11.608, 0.0], [1.339, 0.545, 37.162]], "species": ["Co", "Co", "Co", "Sc", "Sc", "Sc", "Co", "Sc", "Sc", "Sc", "Co", "Co", "P", "Co", "Sc", "P", "Co", "Sc", "Sc", "P", "Sc", "Sc", "P", "P", "P", "Sc", "Al", "Al", "Al", "Al", "Al", "Al", "P", "P", "P", "P", "P", "P", "Al", "Al", "Al", "Al", "Al", "Al", "P", "P", "P", "P", "P", "P", "Al", "Al", "Al", "Al", "Al", "Al", "P", "P", "P", "P", "P", "P", "Al", "Al", "Al", "Al", "Al", "Al", "P", "P", "P", "P", "P", "P", "Al", "Al", "Al", "Al", "Al", "Al", "P", "P", "P", "P", "P", "P", "Al", "Al", "Al", "Al", "Al", "Al", "P", "P", "P", "P", "P", "P", "Al", "Al", "Al", "Al", "Al", "Al", "P", "P", "P", "P", "P", "P", "Al", "Al", "Al", "Al", "Al", "Al", "Sc", "P", "P", "Sc", "P", "P", "Co", "Co", "Sc", "Sc", "Sc", "Sc", "Co", "Sc", "Co", "P", "P", "Co", "Sc", "Co", "Sc", "Co", "Co", "Co", "Sc", "Co", "Sc", "Sc", "Sc", "Co", "Co", "Co", "Co", "Co", "Co", "Sc", "Sc", "Sc", "Sc", "Sc", "Sc", "Co", "Co", "Co", "Co", "Co", "Co", "Sc", "Sc", "Sc", "Sc", "Sc", "Sc", "Co", "Co", "Co", "Co", "Co", "Co", "Sc", "Sc", "Sc", "Sc", "Sc", "Sc"], "cartesian_positions_angstrom": [[-6.665, 7.191, -13.637], [-6.051, 11.473, -13.646], [-9.388, 11.87, -13.594], [-2.093, 3.835, -13.638], [0.88, 2.544, -13.326], [-4.67, 9.111, -13.378], [-3.291, 6.585, -13.47], [-8.003, 9.544, -13.385], [-1.469, 8.634, -13.349], [-7.457, 13.778, -13.358], [-0.742, 6.164, -13.274], [-0.912, 0.655, -13.565], [1.074, 5.183, -12.793], [-2.412, 5.597, -11.554], [-6.393, 7.36, -11.32], [-4.514, 5.529, -10.741], [-0.394, 4.226, -11.475], [-6.065, 11.505, -11.335], [-9.604, 11.799, -11.273], [0.216, 2.324, -10.463], [0.454, 6.988, -10.995], [2.492, 4.126, -11.009], [-4.47, 9.506, -10.622], [-7.94, 9.594, -10.429], [-7.662, 13.586, -10.374], [-2.742, 7.609, -10.402], [-1.211, 5.184, -9.457], [-1.668, 9.648, -8.646], [-6.041, 9.618, -8.905], [-5.841, 13.525, -8.854], [-1.967, 2.001, -8.796], [1.959, 2.023, -8.845], [-1.969, 7.58, -7.637], [-5.832, 7.76, -7.474], [2.007, 3.9, -7.47], [-5.84, 11.567, -7.539], [-9.661, 11.632, -7.559], [-1.884, 3.945, -7.512], [-3.912, 11.587, -6.139], [-7.746, 11.613, -6.152], [-3.896, 3.872, -6.222], [-3.82, 7.748, -6.163], [0.046, 0.008, -6.132], [0.022, 3.872, -6.145], [-7.738, 9.673, -4.788], [-7.738, 13.542, -4.788], [-3.869, 5.804, -4.788], [-3.869, 9.673, -4.788], [0.0, 1.935, -4.788], [0.0, 5.804, -4.788], [-1.935, 9.673, -3.42], [-5.804, 9.673, -3.42], [1.935, 5.804, -3.42], [-1.935, 5.804, -3.42], [-5.804, 13.542, -3.42], [-9.673, 13.542, -3.42], [-5.804, 7.738, -2.052], [-5.804, 11.608, -2.052], [-1.935, 3.869, -2.052], [-1.935, 7.738, -2.052], [-9.673, 11.608, -2.052], [1.935, 3.869, -2.052], [-3.869, 3.869, -0.684], [-3.869, 7.738, -0.684], [0.0, 0.0, -0.684], [0.0, 3.869, -0.684], [-7.738, 7.738, -0.684], [-7.738, 11.608, -0.684], [-3.869, 5.804, 0.684], [-3.869, 9.673, 0.684], [0.0, 1.935, 0.684], [0.0, 5.804, 0.684], [-7.738, 9.673, 0.684], [-7.738, 13.542, 0.684], [1.935, 5.804, 2.052], [-1.935, 5.804, 2.052], [-5.804, 13.542, 2.052], [1.935, 1.935, 2.052], [-5.804, 5.804, 2.052], [-5.804, 9.673, 2.052], [-1.935, 3.869, 3.42], [-1.935, 7.738, 3.42], [-9.673, 11.608, 3.42], [1.935, 3.869, 3.42], [-5.804, 7.738, 3.42], [-5.804, 11.608, 3.42], [0.0, 0.0, 4.788], [0.0, 3.869, 4.788], [-7.738, 7.738, 4.788], [-7.738, 11.608, 4.788], [-3.869, 3.869, 4.788], [-3.869, 7.738, 4.788], [-0.003, 1.916, 6.15], [-0.007, 5.817, 6.102], [-7.7, 9.66, 6.144], [-7.695, 13.556, 6.146], [-3.931, 5.806, 6.186], [-3.899, 9.668, 6.235], [-1.937, 5.803, 7.443], [1.892, 5.748, 7.481], [-9.639, 13.554, 7.486], [-5.74, 13.522, 7.509], [-5.839, 5.855, 7.656], [-5.861, 9.639, 7.647], [-1.748, 3.844, 8.769], [-9.502, 11.622, 8.816], [1.759, 3.847, 8.869], [-1.916, 7.664, 8.909], [-5.88, 11.646, 8.937], [-5.956, 7.758, 9.156], [0.039, 0.273, 9.797], [-3.683, 3.699, 10.08], [-3.857, 7.752, 10.332], [-0.037, 2.878, 10.407], [-7.738, 11.967, 10.414], [-4.212, 11.368, 10.585], [-1.392, 5.424, 10.922], [-3.966, 5.633, 11.425], [-7.95, 14.16, 11.527], [1.868, 4.674, 11.711], [-3.569, 9.435, 12.053], [-7.359, 10.6, 12.303], [-0.4, 3.549, 12.636], [-5.217, 10.711, 12.758], [-3.062, 3.692, 12.964], [-5.736, 13.094, 12.862], [-9.933, 13.016, 12.987], [-6.321, 8.055, 12.885], [-5.418, 5.652, 13.034], [-3.1, 7.134, 13.331], [-7.829, 15.197, 13.475], [-0.868, 5.581, 13.441], [-1.059, 1.83, 13.886], [0.685, 5.974, 14.98], [-3.707, 9.707, 14.895], [-8.075, 12.852, 15.227], [-6.847, 10.351, 14.965], [-4.789, 12.179, 15.074], [-5.336, 7.504, 15.114], [0.523, 1.569, 15.347], [2.176, 3.578, 15.346], [-1.964, 6.382, 15.316], [-9.986, 10.795, 15.38], [-4.442, 4.92, 15.329], [-1.066, 3.956, 15.453], [0.68, 3.814, 17.461], [-7.673, 14.886, 17.425], [-2.553, 4.591, 17.426], [-5.077, 9.803, 17.184], [-1.899, 9.169, 17.348], [-8.264, 10.397, 17.292], [-1.191, 1.857, 17.519], [-9.53, 12.937, 17.462], [-0.505, 6.444, 17.411], [-6.982, 7.898, 17.154], [-3.769, 7.291, 17.209], [-6.325, 12.292, 17.274], [0.34, 1.587, 19.545], [-7.933, 12.561, 19.454], [1.031, 6.139, 19.531], [-5.377, 7.548, 19.36], [-2.202, 6.928, 19.418], [-4.72, 12.013, 19.37], [2.336, 3.498, 19.565], [-9.9, 10.602, 19.441], [-0.943, 4.228, 19.576], [-3.472, 9.528, 19.371], [-4.126, 5.042, 19.425], [-6.654, 10.052, 19.374], [-7.669, 14.712, 21.627], [-8.27, 10.304, 21.566], [0.717, 3.687, 21.577], [-1.818, 9.258, 21.586], [-2.573, 4.713, 21.634], [-5.03, 9.816, 21.562], [-9.597, 12.735, 21.518], [-6.347, 12.236, 21.508], [-1.332, 1.841, 21.683], [-3.748, 7.349, 21.525], [-0.628, 6.746, 21.546], [-6.966, 7.879, 21.486]]}}], "notes_on_the_results": {"notes": ["in cells 1, 2, 3 and 4 the two interfaces together are rich in the semiconductor's anions, as the search could choose among a face's endings and add atoms; a real contact with fewer to draw on could have another barrier", "in all of its cells the two crystals have mixed, so the interface isn't abrupt: the barrier there is that of the mixed layer found, and not of the contact's own crystal and face, and the interface energy includes the heat of that reaction, as far as this thin cell and short search let it go", "the search could add or remove atoms at the chemical potentials given, as if from a reservoir, and the interface energy includes what that gained; had the two crystals been their only source, with pure elements left over, the same cells would give 0.88 J/m², or less if those elements reacted in turn"]}, "run_times": ["structure search with the learned potential PET-MAD, 4 runs (156 to 194 atoms): 518 to 996 s each on 16 vCPUs (AMD EPYC, Intel Xeon).", "r²SCAN relaxation in our DFT code, 4 runs (156 to 194 atoms): 216 to 583 s each on 16 vCPUs (AMD EPYC, Intel Xeon).", "r²SCAN single point in our DFT code (194 atoms): 1,975 s on 16 vCPUs (AMD EPYC).", "r²SCAN single point in our DFT code, 3 runs (156 to 181 atoms): 187 to 317 s each on 16 vCPUs (AMD EPYC)."]}